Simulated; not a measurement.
{"formula": "TlNbOBr4", "space_group": "C2", "property": "refractive index and optical absorption", "method": {"name": "r²SCAN+rVV10 by independent particles, moved to HSE06's gap, without excitons, local fields, phonons or spin–orbit coupling", "program": "dft", "known_error": "In our tests on 54 crystals with direct gaps over 1.2 eV, it missed the refractive index measured below the gap by 3% on average, while Abbe numbers were about a quarter too high, and absorption near the edge was often only half the measured."}, "notes": ["Local fields would lower the index and the absorption most for light polarised perpendicular to its layers. In our tests on four layered semiconductors, that index less the one within the layers was 0.2 to 0.6 too high, so a large birefringence may be half the real one, and a small one many times too small or of the wrong sign. If p, d or f levels of Tl form a band edge, spin–orbit coupling mixes them, which can brighten a weak or forbidden transition, though not one that parity forbids, and can shrink the spread between polarisations.", "The onsets share the error of HSE06's gap. We have no test on such crystals, and in our tests on other compounds of early transition metals HSE06 was usually wider than the measured gap, mostly an edge of absorption, by 0.4 to 1.0 eV.", "In our tests on five halides of Tl or Pb, HSE06's gap with the coupling was 0.4 to 1.0 eV narrower than the measured one.", "Coordinates of k are in the reciprocal axes of the conventional cell.", "The remaining notes are on the crystal's structure and ground state.", "The gap of a halide in r²SCAN+rVV10 is typically 25 to 35% too narrow, by our tests."], "caution": "Some of these results are doubtful; see the notes after them.", "structure": {"cell": {"a": 13.062, "b": 3.97, "c": 7.656, "beta": 107.62}, "sites": [["Tl", "2a", 0, 0, 0], ["Nb", "2b", 0, 0.5547, 0.5], ["O", "2b", 0, 0.9997, 0.5], ["Br", "4c", 0.1421, 0.4896, 0.3358], ["Br", "4c", 0.1467, 0.4902, 0.8084]], "relaxed_in": "r²SCAN+rVV10", "starting_structure": "a calculated one from the Materials Project"}, "values": {"refractive_index_at_long_wavelengths": 2.36, "electronic_permittivity": 5.59, "refractive_index_at_589_nm": 2.78, "refractive_index_at_589_nm_by_polarisation": {"along b": 2.39, "nearly perpendicular to the bc plane": 2.62, "at 5° from c": 3.25}, "birefringence_at_long_wavelengths": 0.298, "birefringence_at_589_nm": 0.857, "abbe_number": null, "onset_of_direct_absorption_at_1_per_μm_eV": 2.13, "onset_above_band_gap_eV": 0.34, "onset_of_direct_absorption_at_10_per_μm_eV": 2.53, "direct_absorption_at_589_nm_per_μm": 0.49, "efficiency_of_an_ideal_solar_cell_0.5_μm_thick_by_direct_absorption_percent": 16.1}, "ground_state": {"method": "r²SCAN+rVV10", "program": "dft", "energy_above_hull_meV_per_atom": 0, "magnetic_order": "none"}, "notes_on_the_results": {"notes": ["Every transition is moved up by 0.53 eV, which makes the least direct gap 2.10 eV, as in HSE06. The band gap in HSE06 is 1.78 eV, and without phonons nothing is absorbed between the two.", "The transition across r²SCAN+rVV10's least direct gap, at the zone-boundary point k = (0, 0, 0.5), is weak: its Kane energy 2|p|²/m is 0.73 eV, as a mean over polarisations. No transition at that point up to 3.0 eV higher has a mean Kane energy of 1 eV.", "Some polarisation reaches 1 per μm at 2.10 eV, and at 2.52 eV all of them do, a spread of 0.42 eV. The first polarisation lies at 11° from c and the last perpendicular to the bc plane, 80° apart.", "Up to 9 eV, the mean ε₂, smoothed, has peaks of 4.9 at 3.0 eV and 9.3 at 6.5 eV.", "Light of 589 nm lies above the direct gap, so the index there is the real part of a complex one, which we haven't tested and which can change fast with the wavelength. The mean index rises by 0.4422 from 656 to 486 nm, for an Abbe number of 4.0, which doesn't count, since the crystal absorbs at or near those wavelengths.", "Sunlight (AM1.5G) offers 20.1 mA/cm² above the band gap of 1.78 eV, of which a film 500 nm thick on a mirror, with no reflection at its front, absorbs 11.9 by direct transitions. With only the radiative loss of a perfect absorber with that gap, a film's efficiency would be 16.1%. With so indirect a gap a real film also absorbs with a phonon's help, as silicon does, and could be far more efficient.", "Spin–orbit coupling, which is left out, narrows the least direct gap by 0.05 eV, and may move the onsets by as much."]}, "run_times": {"this_property": ["HSE06 single point with band energies (7 atoms, 80 k-points, bands at 2 k-points): 23 s on 16 vCPUs (AMD EPYC).", "r²SCAN+rVV10 single point with independent-particle optics, 2 runs (7 atoms, 108 k-points): 32 s (1 k-point for the optics, 19 empty bands) and 5.7 min (40 empty bands) on 4 vCPUs (AMD EPYC).", "Together these used 31 vCPU-minutes."]}}